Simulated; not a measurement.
{"formula": "NbRh2Au", "space_group": "P4/mmm", "property": "electric field gradients and quadrupole couplings", "method": {"name": "r²SCAN", "program": "dft", "known_error": "These runs use's own PAW data, which differ from the ground state's."}, "notes": ["The gradients are for atoms at rest. Vzz is the tensor's principal value of largest size. A coupling is the size of eQVzz/h, for the isotope's tabulated quadrupole moment Q (Stone, IAEA, INDC(NDS)-0833, 2021).", "Spin–orbit coupling is left out, which can move the gradients at and beside Au. In our tests it moved some heavy elements' by next to nothing, and Bi's in Bi₂Se₃ by over half."], "caution": "Some of these results are doubtful; see the notes after them.", "values": {"sites": {"Nb": {"Vzz_1e21_V_per_m2": -1.26, "asymmetry": 0.0, "isotope": "93Nb", "quadrupole_coupling_size_MHz": 9.75, "highest_NQR_line_MHz": 1.63}, "Rh": {"Vzz_1e21_V_per_m2": -5.15, "asymmetry": 0.47}, "Au": {"Vzz_1e21_V_per_m2": -6.59, "asymmetry": 0.0, "Vzz_axis": "along c", "isotope": "197Au", "quadrupole_coupling_size_MHz": 87.1, "highest_NQR_line_MHz": 43.5}}}, "structure": {"cell": {"a": 4.051, "c": 3.734}, "sites": [["Nb", "1a", 0, 0, 0], ["Rh", "2e", 0, 0.5, 0.5], ["Au", "1c", 0.5, 0.5, 0]], "relaxed_in": "r²SCAN", "starting_structure": "a calculated one from the Alexandria database"}, "ground_state": {"method": "r²SCAN", "program": "dft", "energy_above_hull_meV_per_atom": 48, "magnetic_order": "none"}, "notes_on_the_results": {"notes": ["By Löwdin's projections in the DFT code, Au's d orbitals hold 9.52 electrons, and dxy + dx²−y² − (dxz + dyz)/2 − dz² is −0.06, with z along the axis of Vzz. These counts move charge from anions to cations, so they compare only between sites with like neighbours, and to about 0.03 electron. A positive imbalance makes Vzz more positive, but uneven p orbitals, which aren't counted, often outweigh it.", "The gradient at Au is less sure than the known error says. Those of linear gold(I) were 11 to 38% too small, and those of square-planar gold(III) up to 1.9 mm/s off, most of all where the measured one is near zero.", "At Nb and Rh, a coarser mesh of k-points may change the gradient by up to a quarter, or by 0.04 × 10²¹ V/m² where it is small."]}, "run_times": {"this_property": ["r²SCAN single point with electric field gradients (4 atoms, 16,000 k-points): 71 s on 4 vCPUs (Intel Xeon).", "r²SCAN single point with electric field gradients on a coarser k-mesh as a check (4 atoms, 6,000 k-points): 31 s on 4 vCPUs (Intel Xeon).", "r²SCAN single point (4 atoms, 3,328 k-points): 28 s on 4 vCPUs (Intel Xeon).", "Together these used 8.7 vCPU-minutes."]}}